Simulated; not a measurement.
{"formula": "Rb2LiYCl6", "space_group": "Fm-3m", "property": "Bader charges", "method": {"name": "r²SCAN+rVV10, with Bader's analysis of the density", "program": "our DFT code", "known_error": "In our tests on over 100 crystals, our DFT code's and VASP's mean charges of an element differed by 0.01 e in the median, and by about 0.3 e at most, in perchlorates, where our DFT code's match a calculation with all the electrons."}, "notes": ["A Bader charge is not an oxidation state: in a salt it's usually smaller, and in an alloy it also counts how the atoms share the space.", "Our own script averages the atoms' charges, and gives any maximum of the density on a bond between two like atoms of a non-metal or metalloid to those atoms.", "The remaining notes are on the crystal's structure and ground state.", "The gap of a halide in r²SCAN+rVV10 is typically 25 to 35% too narrow, by our tests."], "structure": {"cell": {"a": 10.249}, "sites": [["Rb", "8c", 0.25, 0.25, 0.25], ["Li", "4a", 0, 0, 0], ["Y", "4b", 0.5, 0.5, 0.5], ["Cl", "24e", 0.2455, 0, 0]], "relaxed_in": "r²SCAN+rVV10", "starting_structure": "a calculated one from the Materials Project"}, "values": {"mean_charges_e": {"Rb": 0.89, "Li": 0.91, "Y": 2.16, "Cl": -0.81}, "mean_basin_volumes_Å3": {"Rb": 28.8, "Li": 3.5, "Y": 13.4, "Cl": 32.4}}, "ground_state": {"method": "r²SCAN+rVV10", "program": "our DFT code", "energy_above_hull_meV_per_atom": 2, "magnetic_order": "none"}, "run_times": {"this_property": ["Our DFT code, r²SCAN+rVV10 single point with Bader charges (10 atoms, 5×5×5 k-mesh): 7 s on 4 vCPUs (AMD EPYC)."]}}